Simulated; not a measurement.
{"formula": "SrNiSn2", "space_group": "R-3m", "property": "electric field gradients and quadrupole couplings", "method": {"name": "r²SCAN", "program": "our DFT code", "known_error": "In our tests on 74 crystals, 83 quadrupole couplings of various elements lay typically 10% from the measured ones, and within 25% four times in five, though small ones can be far off."}, "notes": ["The gradients are for atoms at rest. Vzz is the tensor's principal value of largest size. A coupling is the size of eQVzz/h, for the isotope's tabulated quadrupole moment Q (Stone, IAEA, INDC(NDS)-0833, 2021).", "Spin–orbit coupling is left out, which can move the gradients at and beside Sn. In our tests it moved some heavy elements' by next to nothing, and Bi's in Bi₂Se₃ by over half.", "The gradient at Ni is less sure than the known error says. In our repeats of gradients over 0.3 × 10²¹ V/m² that passed our other checks, our DFT code's and VASP's sizes differed by over a quarter at 17 of 48 sites of Ni and 12 of 44 of Ir, against 4% of all others."], "caution": "Some of these results are doubtful; see the notes after them.", "values": {"sites": {"Sr": {"Vzz_1e21_V_per_m2": 1.54, "asymmetry": 0.0, "isotope": "87Sr", "quadrupole_coupling_size_MHz": 11.3, "highest_NQR_line_MHz": 1.89}, "Ni": {"Vzz_1e21_V_per_m2": -1.14, "asymmetry": 0.0, "Vzz_axis": "along c", "isotope": "61Ni", "quadrupole_coupling_size_MHz": 4.47, "highest_NQR_line_MHz": 2.23}, "Sn": {"Vzz_1e21_V_per_m2": 0.87, "asymmetry": 0.0}}}, "structure": {"cell": {"a": 4.326, "c": 18.583}, "sites": [["Sr", "3a", 0, 0, 0], ["Ni", "3b", 0, 0, 0.5], ["Sn", "6c", 0, 0, 0.2135]], "relaxed_in": "r²SCAN", "starting_structure": "a calculated one from the Alexandria database"}, "ground_state": {"method": "r²SCAN", "program": "our DFT code", "energy_above_hull_meV_per_atom": 46, "magnetic_order": "none"}, "notes_on_the_results": {"notes": ["At Ni, a coarser mesh of k-points changes the gradient by 6%.", "By Löwdin's projections, Ni's d orbitals hold 8.97 electrons, and dxy + dx²−y² − (dxz + dyz)/2 − dz² is −0.15, with z along the axis of Vzz. These counts move charge from anions to cations, so they compare only between sites with like neighbours, and to about 0.03 electron. A positive imbalance makes Vzz more positive, but uneven p orbitals, which aren't counted, often outweigh it.", "At Sr and Sn, a coarser mesh of k-points may change the gradient by up to a quarter, or by 0.04 × 10²¹ V/m² where it is small.", "The remaining notes are on the crystal's structure and ground state.", "The crystal lies 46 meV per atom above another structure of this formula, one from the Materials Project in space group Cmcm."]}, "run_times": {"this_property": ["Our DFT code, r²SCAN single point with electric field gradients, 2 runs (4 atoms): 17 s (5,324 k-points) and 23 s (10,584 k-points) on 16 vCPUs (Intel Xeon).", "Our DFT code, r²SCAN single point (4 atoms, 2,560 k-points): 23 s on 4 vCPUs (Intel Xeon).", "Together these used 12 vCPU-minutes."]}}